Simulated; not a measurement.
{"material": "amorphous SiO₂/largely crystalline HfO₂ with an oxide layer of 75% Zr and 25% Sr", "family": "dipole layers between amorphous silica and largely crystalline hafnia", "design": {"dopant": "Sr", "codopant": "Zr", "share": 75}, "added_cations_1e14_per_cm2": {"Sr": 1.81, "Zr": 5.44}, "method": "Learned potentials made this structure. NEP89 quenched the two films, and PET-MAD relaxed them, and then, with every mass set to 25 u, melted the middle of the stack at 5000 K, held it at 3200 K for 4.5 ps, cooled it to 1400 K in 9 ps and then to 100 K, and relaxed it. r²SCAN at 500 eV (PAW, Γ point, dipole correction) then relaxed it for up to 12 steps, towards 0.12 eV/Å. Atoms tagged 0 stayed where the potentials put them, and those tagged 2 moved as one body. The undoped stacks' and crystalline oxides' values were calculated beforehand in the DFT code, with the same PAW files. A threshold shift is the vacuum step of a blank, which is the same stack with a layer of HfO₂, less this stack's.", "check_against_measurements": "This method missed its check: for six elements, differences between mean shifts were 0.32 V off, where 0.25 was allowed and predicting no change gives 0.44. That supports a large change's direction, and not its size. The other quantities are unchecked. Measured with Sr alone, in other stacks: the most negative of five caps of unknown dose (Kirsch et al., Applied Physics Letters, 2008), whose shifts were 0.25 to 0.6 V in size (Sivasubramani et al., VLSI Symposium 2007). No measured shift was compared for Zr.", "limits": "There is no silicon channel, gate metal or fixed charge, and the layer was put at the interface by hand. The potentials have no explicit long-range electrostatics. PET-MAD's energies favour large dipoles more than r²SCAN's do, so it probably exaggerates differences between layers. The slab's free faces can set its gap. The melt's height is fixed by an assumed volume for each oxide, which the added thickness mostly repeats.", "note": "This is one small glass. Its step scatters from glass to glass by 0.6 to 1.2 V, depending on the layer, so only the mean of many is a prediction. A state's shares are as the DFT code divides it among the atoms, and another division would give other shares.", "zero_of_the_shifts": "The blank only adds HfO₂ to HfO₂, which should shift nothing, yet its vacuum step lies 0.26 ± 0.05 V from that of the stack with no layer, for an unknown cause. So the zero of these shifts is unsure by about that much, and those from the blank were mostly more negative than the measured ones.", "threshold_shift_of_all_cells_V": {"mean": -0.429, "standard_error": 0.064, "cells": 127, "mean_from_the_stack_with_no_layer": -0.161}, "r2SCAN": {"vacuum_step_hafnia_less_silica_eV": -1.978, "slab_gap_eV": 4.306, "highest_filled_state_shares": {"O": 0.95, "Si": 0.02, "Hf": 0.02, "Zr": 0.01, "Sr": 0.0}, "lowest_empty_state_shares": {"O": 0.4, "Si": 0.0, "Hf": 0.6, "Zr": 0.0, "Sr": 0.0}, "threshold_shift_V": 0.639, "largest_force_left_eV_per_angstrom": 0.381, "dopants": {"Sr": {"effective_coordination_number": 6.58, "oxygen_bond_angstrom": 2.629, "share_of_its_oxygens_on_Si": 0.67, "share_of_its_oxygens_on_Hf": 0.4}, "Zr": {"effective_coordination_number": 5.18, "oxygen_bond_angstrom": 2.076, "share_of_its_oxygens_on_Si": 0.59, "share_of_its_oxygens_on_Hf": 0.41}}, "Si_O_Si_bridges": 38, "oxygens_on_one_Si": 20, "O_O_bonds": 0}, "structure_from_the_learned_potentials": {"cell_angstrom": [10.5, 10.5, 29.0], "elements": "O Si O O O O Si O O O Si O O O Si O O Si O Si O Si O O O Si O Si Si O Si Si O O O O Si O O O O O Si O O O O O Si Si Si Si O O O O O O O O Si O O Si Si Si O O Si O Si O Hf O O O Hf Hf Hf O O O Hf Hf O O O Hf Hf O O Hf O O O O Hf O O Hf Hf Hf O O O O O O Hf O Hf O O O O O Hf O Hf Hf O Hf O Hf O O O O O O Hf O Hf O O O O O Hf Hf O O O O Zr O Zr O O O Zr Zr O O Zr Sr O O O O O O O Sr O Zr", "tags": "1010111101100101101110101000101111011100001000010010101001000001011011002222222111221221121211111221122211222111212121212121212122112212121112111111111111111111111111", "positions_angstrom": [[5.522, 2.157, 12.929], [9.276, 6.598, 8.87], [1.505, 10.212, 10.531], [2.996, 5.014, 5.153], [7.684, 1.618, 11.679], [0.815, 0.637, 13.074], [2.884, 4.241, 16.783], [1.722, 9.178, 15.612], [1.563, 6.036, 6.884], [8.931, 6.294, 10.391], [1.315, 2.194, 12.824], [9.256, 2.443, 7.438], [2.486, 1.594, 8.877], [6.71, 7.537, 14.514], [8.118, 1.306, 7.326], [0.72, 3.287, 13.832], [2.354, 8.138, 12.223], [5.619, 5.34, 8.424], [3.885, 0.844, 11.106], [2.859, 0.374, 9.918], [6.726, 9.471, 12.602], [3.418, 9.474, 7.407], [4.757, 6.504, 12.192], [8.483, 7.932, 8.352], [3.684, 3.091, 16.055], [4.455, 5.193, 5.856], [5.246, 6.572, 5.494], [1.819, 4.564, 6.22], [7.754, 8.889, 11.512], [4.248, 5.209, 7.514], [4.184, 1.247, 12.655], [10.484, 2.888, 10.142], [2.6, 5.58, 15.914], [9.301, 3.837, 10.764], [0.328, 7.123, 8.816], [6.858, 7.631, 10.932], [0.318, 8.352, 15.783], [1.484, 3.902, 17.687], [0.644, 3.569, 8.725], [4.739, 2.2, 7.57], [10.146, 8.079, 6.442], [4.772, 8.794, 6.831], [8.782, 5.165, 11.54], [6.522, 4.073, 7.905], [7.016, 1.912, 6.292], [3.622, 9.763, 9.01], [6.17, 6.789, 7.952], [7.91, 9.931, 10.284], [5.922, 2.996, 6.814], [5.887, 7.631, 6.578], [8.1, 1.019, 10.196], [8.675, 8.676, 6.926], [1.13, 2.653, 11.26], [8.685, 10.321, 6.975], [9.66, 1.483, 9.95], [0.257, 4.085, 6.117], [2.465, 3.141, 6.742], [0.34, 7.38, 14.481], [2.119, 8.528, 7.26], [7.323, 1.287, 8.741], [10.026, 3.853, 7.571], [3.101, 0.407, 6.674], [5.366, 3.873, 5.554], [3.31, 7.012, 12.876], [0.922, 7.451, 7.323], [7.12, 1.839, 13.218], [7.165, 5.254, 11.975], [9.201, 5.213, 7.971], [6.075, 6.278, 11.259], [5.487, 5.427, 10.006], [3.167, 1.871, 7.422], [7.318, 8.254, 6.088], [9.635, 2.392, 22.317], [8.28, 9.396, 23.778], [3.03, 5.891, 23.788], [8.28, 5.891, 23.779], [9.648, 5.89, 22.311], [6.979, 4.139, 23.417], [9.648, 9.393, 22.309], [1.616, 9.469, 19.781], [9.302, 0.602, 18.189], [6.49, 7.867, 18.547], [1.733, 7.641, 23.418], [6.985, 7.642, 23.409], [0.875, 7.405, 17.06], [8.222, 0.656, 21.828], [5.83, 2.394, 23.846], [0.116, 2.197, 18.248], [8.185, 7.451, 19.701], [2.972, 4.134, 21.837], [1.523, 2.472, 19.888], [1.726, 0.644, 23.425], [1.585, 0.958, 17.872], [5.365, 6.508, 16.657], [6.872, 5.903, 20.073], [7.287, 0.656, 14.392], [5.151, 9.43, 18.059], [0.578, 2.392, 23.847], [5.501, 4.139, 22.033], [5.665, 2.257, 18.373], [2.639, 4.159, 19.76], [4.396, 5.892, 22.315], [0.252, 4.139, 22.034], [5.84, 5.897, 23.837], [9.417, 2.358, 20.125], [4.184, 0.78, 18.067], [2.984, 7.644, 21.833], [5.5, 0.646, 22.033], [4.384, 2.393, 22.324], [1.526, 5.98, 19.377], [2.696, 0.715, 19.561], [9.443, 5.829, 20.092], [5.841, 9.39, 23.839], [3.796, 4.604, 18.119], [5.511, 7.643, 22.021], [9.239, 3.992, 18.088], [6.979, 0.644, 23.416], [6.898, 2.377, 19.95], [4.395, 9.393, 22.317], [7.236, 7.241, 16.386], [3.022, 2.395, 23.806], [2.552, 7.792, 19.819], [8.223, 4.133, 21.829], [7.953, 4.149, 19.714], [0.589, 5.895, 23.842], [4.208, 9.408, 20.052], [3.029, 9.395, 23.789], [4.12, 2.541, 20.004], [0.252, 0.646, 22.034], [2.971, 0.655, 21.838], [5.327, 5.982, 18.663], [3.698, 7.7, 18.165], [1.727, 4.139, 23.424], [8.272, 2.394, 23.797], [10.241, 4.984, 15.925], [0.262, 7.642, 22.024], [4.028, 5.919, 20.247], [8.235, 7.644, 21.824], [8.162, 0.682, 19.797], [0.009, 5.711, 17.899], [8.919, 9.306, 20.184], [0.588, 9.389, 23.84], [7.137, 2.206, 16.811], [8.837, 6.922, 17.809], [3.074, 7.679, 16.136], [9.468, 9.206, 15.972], [8.564, 3.637, 15.83], [2.454, 5.676, 13.14], [3.939, 7.57, 14.286], [4.278, 0.006, 13.684], [5.89, 9.365, 14.398], [0.752, 9.357, 12.117], [6.326, 4.228, 18.366], [2.926, 2.158, 13.153], [0.683, 5.352, 14.1], [5.525, 5.097, 14.431], [7.742, 3.132, 13.998], [7.531, 5.314, 15.849], [6.604, 0.29, 18.596], [9.779, 1.973, 16.194], [4.322, 9.316, 16.209], [6.797, 9.411, 16.381], [9.33, 8.735, 11.997], [2.75, 0.86, 15.671], [9.689, 5.452, 12.811], [8.307, 0.448, 16.375]]}, "structure_after_r2SCAN": {"cell_angstrom": [10.5, 10.5, 29.0], "elements": "O Si O O O O Si O O O Si O O O Si O O Si O Si O Si O O O Si O Si Si O Si Si O O O O Si O O O O O Si O O O O O Si Si Si Si O O O O O O O O Si O O Si Si Si O O Si O Si O Hf O O O Hf Hf Hf O O O Hf Hf O O O Hf Hf O O Hf O O O O Hf O O Hf Hf Hf O O O O O O Hf O Hf O O O O O Hf O Hf Hf O Hf O Hf O O O O O O Hf O Hf O O O O O Hf Hf O O O O Zr O Zr O O O Zr Zr O O Zr Sr O O O O O O O Sr O Zr", "tags": "1010111101100101101110101000101111011100001000010010101001000001011011002222222111221221121211111221122211222111212121212121212122112212121112111111111111111111111111", "positions_angstrom": [[5.487, 2.222, 12.832], [9.276, 6.598, 8.87], [1.466, 10.233, 10.528], [2.996, 5.014, 5.153], [7.652, 1.648, 11.584], [0.86, 0.625, 13.086], [2.739, 4.156, 16.696], [2.045, 9.081, 15.662], [1.563, 6.036, 6.884], [8.952, 6.29, 10.39], [1.324, 2.189, 12.806], [9.256, 2.443, 7.438], [2.486, 1.594, 8.877], [6.473, 7.431, 14.377], [8.118, 1.306, 7.326], [0.734, 3.292, 13.811], [2.407, 8.141, 11.991], [5.619, 5.34, 8.424], [3.844, 0.825, 11.118], [2.831, 0.361, 9.912], [6.778, 9.438, 12.504], [3.418, 9.474, 7.407], [4.744, 6.5, 12.064], [8.483, 7.932, 8.352], [3.769, 2.97, 16.297], [4.455, 5.193, 5.856], [5.246, 6.572, 5.494], [1.819, 4.564, 6.22], [7.802, 8.86, 11.415], [4.248, 5.209, 7.514], [4.171, 1.26, 12.642], [10.495, 2.893, 10.137], [2.489, 5.347, 15.618], [9.318, 3.831, 10.787], [0.328, 7.123, 8.816], [6.875, 7.63, 10.821], [0.557, 8.414, 15.601], [1.299, 3.814, 17.49], [0.644, 3.569, 8.725], [4.739, 2.2, 7.57], [10.146, 8.079, 6.442], [4.772, 8.794, 6.831], [8.784, 5.166, 11.535], [6.522, 4.073, 7.905], [7.016, 1.912, 6.292], [3.622, 9.763, 9.01], [6.17, 6.789, 7.952], [7.991, 9.926, 10.224], [5.922, 2.996, 6.814], [5.887, 7.631, 6.578], [8.13, 1.015, 10.152], [8.675, 8.676, 6.926], [1.144, 2.642, 11.249], [8.685, 10.321, 6.975], [9.679, 1.492, 9.928], [0.257, 4.085, 6.117], [2.465, 3.141, 6.742], [0.574, 7.53, 14.232], [2.119, 8.528, 7.26], [7.323, 1.287, 8.741], [10.026, 3.853, 7.571], [3.101, 0.407, 6.674], [5.366, 3.873, 5.554], [3.262, 6.966, 12.672], [0.922, 7.451, 7.323], [7.088, 1.915, 13.088], [7.162, 5.278, 11.941], [9.201, 5.213, 7.971], [6.09, 6.293, 11.19], [5.501, 5.378, 9.994], [3.167, 1.871, 7.422], [7.318, 8.254, 6.088], [9.246, 2.4, 22.154], [7.891, 9.403, 23.615], [2.641, 5.899, 23.625], [7.891, 5.899, 23.616], [9.259, 5.898, 22.148], [6.59, 4.147, 23.254], [9.259, 9.4, 22.146], [1.324, 9.447, 19.582], [9.033, 0.646, 17.996], [6.214, 7.842, 18.342], [1.344, 7.649, 23.255], [6.596, 7.65, 23.246], [0.765, 7.35, 16.862], [7.833, 0.663, 21.665], [5.441, 2.401, 23.683], [-0.151, 2.231, 18.105], [7.895, 7.456, 19.538], [2.583, 4.142, 21.674], [1.14, 2.458, 19.767], [1.336, 0.651, 23.262], [1.307, 0.973, 17.72], [5.034, 6.363, 16.49], [6.568, 5.898, 19.912], [7.321, 0.73, 14.21], [4.828, 9.433, 18.137], [0.189, 2.4, 23.684], [5.112, 4.147, 21.87], [5.445, 2.25, 17.886], [2.327, 4.105, 19.622], [4.007, 5.9, 22.152], [-0.137, 4.147, 21.872], [5.451, 5.905, 23.674], [9.046, 2.39, 19.967], [3.883, 0.726, 17.904], [2.595, 7.652, 21.67], [5.111, 0.654, 21.87], [3.994, 2.401, 22.161], [1.176, 5.963, 19.23], [2.375, 0.732, 19.41], [9.101, 5.849, 19.943], [5.452, 9.398, 23.676], [3.456, 4.751, 18.028], [5.122, 7.651, 21.858], [8.986, 4.032, 17.925], [6.59, 0.652, 23.253], [6.551, 2.356, 19.619], [4.006, 9.401, 22.154], [6.912, 7.201, 16.28], [2.632, 2.402, 23.643], [2.191, 7.734, 19.647], [7.834, 4.14, 21.666], [7.616, 4.116, 19.528], [0.2, 5.903, 23.679], [3.874, 9.43, 19.977], [2.64, 9.402, 23.626], [3.707, 2.542, 19.862], [-0.137, 0.654, 21.871], [2.582, 0.663, 21.675], [5.021, 5.98, 18.566], [3.489, 7.666, 18.111], [1.338, 4.147, 23.261], [7.883, 2.401, 23.634], [10.065, 5.075, 15.772], [-0.127, 7.65, 21.862], [3.69, 5.925, 20.124], [7.846, 7.652, 21.661], [7.843, 0.701, 19.583], [-0.275, 5.784, 17.713], [8.589, 9.318, 20.015], [0.199, 9.397, 23.677], [6.983, 2.216, 16.577], [8.612, 7.022, 17.635], [3.24, 7.434, 15.99], [9.941, 9.564, 15.639], [8.42, 3.688, 15.701], [2.373, 5.639, 12.86], [3.82, 7.476, 14.109], [4.331, 0.054, 13.707], [5.97, 9.377, 14.286], [0.765, 9.307, 12.112], [6.012, 4.236, 18.159], [2.932, 2.177, 13.177], [0.716, 5.352, 14.025], [5.506, 5.008, 14.163], [7.671, 3.238, 13.834], [7.336, 5.319, 15.767], [6.331, 0.22, 18.36], [9.723, 2.103, 16.039], [4.642, 9.045, 16.152], [7.243, 9.288, 15.984], [9.354, 8.678, 11.939], [2.582, 0.862, 15.584], [9.653, 5.468, 12.829], [8.487, 0.393, 16.021]]}, "run_times": ["melt and quench of 2 cells with the learned potential PET-MAD, 64 runs (166 atoms): 2,000 to 5,212 s each on 4 vCPUs (AMD EPYC, Intel Xeon).", "r²SCAN relaxation, 128 runs (166 atoms): 101 to 847 s each on 16 vCPUs (AMD EPYC, Intel Xeon).", "HSE06 single point, 4 runs (166 atoms): 490 to 643 s each on 16 vCPUs (AMD EPYC)."]}